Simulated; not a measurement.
{"formula": "RbScO2", "space_group": "R-3m", "property": "phonon spectrum", "method": {"name": "harmonic phonons by finite displacements in r²SCAN", "program": "The DFT code for the forces and phonopy 4.13 for the interpolation, with our own scripts for the force constants and sums", "known_error": "In our tests of r²SCAN on insulators without moments, the highest optical frequency at Γ, without any longitudinal shift, was typically 1.3% from the measured one (91 crystals) and the entropy at 298 K 1.2% (62), with nine in ten within about 6 and 4%, but one soft polar mode was 30% too low."}, "notes": ["The force constants are from frozen waves at 8 distinct wavevectors, on a superlattice that is at least 13 Å across.", "The LO–TO splitting is from Born charges and ε∞ found by perturbation theory with r²SCAN.", "The optical frequencies at Γ are without the shift of the longitudinal modes.", "The sums over the modes are given whether or not the crystal survives to each temperature, and leave out anharmonicity and thermal expansion.", "An instability between the calculated wavevectors could be missed, as could a weak one to a uniform strain.", "The Debye temperature is that of a Debye spectrum with the same mean frequency, and can lie far from the usual one, which rests on the sound waves.", "The dispersion's lines are in the reciprocal axes of the conventional cell, and run from Γ up to the wave that doubles the primitive cell. A point with * is interpolated, which is least sure for the lowest branches, and can make a real mode imaginary. At ζ = 0 the longitudinal modes have their shift for that direction.", "Wavevectors q are in the reciprocal axes of the conventional cell.", "The remaining notes are on the crystal's structure and ground state.", "The gap in r²SCAN is typically 20 to 30% too narrow, by our tests."], "structure": {"cell": {"a": 3.25, "c": 19.21}, "sites": [["Rb", "3a", 0, 0, 0], ["Sc", "3b", 0, 0, 0.5], ["O", "6c", 0, 0, 0.2226]], "relaxed_in": "r²SCAN", "starting_structure": "a calculated one from the Materials Project"}, "values": {"has_imaginary_modes": false, "highest_frequency_cm-1": 601, "optical_frequencies_at_gamma_cm-1": [93, 93, 183, 254, 254, 365, 365, 462, 526], "highest_longitudinal_frequency_at_gamma_cm-1": 601, "frequencies_at_zone_boundary_cm-1": {"q = (0, 0, 3/2)": [64, 64, 74, 74, 155, 176, 257, 257, 362, 362, 529, 601], "q = (0, 1/2, 1)": [92, 96, 156, 193, 221, 289, 326, 332, 359, 403, 452, 534], "q = (1/2, 0, 1/2)": [96, 99, 167, 192, 213, 307, 328, 330, 345, 417, 459, 524]}, "dispersion_cm-1": {"(ζ, 0, 0)": {"ζ = 0": [0, 0, 0, 93, 93, 183, 254, 365, 365, 462, 526, 583], "ζ = 3/8*": [92, 93, 157, 182, 218, 286, 304, 348, 356, 416, 439, 553], "ζ = 3/4": [80, 98, 126, 153, 192, 243, 278, 341, 358, 411, 484, 557], "ζ = 9/8*": [67, 84, 107, 107, 152, 181, 262, 354, 360, 376, 529, 567], "ζ = 3/2": [92, 96, 156, 193, 221, 289, 326, 332, 359, 403, 452, 534]}, "(ζ, ζ, 0)": {"ζ = 0": [0, 0, 0, 93, 93, 183, 254, 365, 365, 462, 526, 583], "ζ = 1/6*": [84, 89, 137, 178, 204, 265, 293, 331, 368, 435, 439, 568], "ζ = 1/4": [93, 116, 153, 212, 250, 311, 315, 327, 390, 403, 423, 529], "ζ = 1/3*": [93, 138, 142, 211, 302, 305, 325, 350, 351, 420, 428, 505], "ζ = 1/2": [92, 96, 156, 193, 221, 289, 326, 332, 359, 403, 452, 534]}, "(0, 0, ζ)": {"ζ = 0": [0, 0, 0, 93, 93, 240, 254, 254, 365, 365, 526, 601], "ζ = 3/8*": [20, 20, 45, 91, 91, 235, 254, 254, 365, 365, 526, 601], "ζ = 3/4*": [39, 39, 87, 87, 89, 220, 255, 255, 364, 364, 528, 601], "ζ = 9/8*": [55, 55, 80, 80, 128, 197, 256, 256, 363, 363, 529, 601], "ζ = 3/2": [64, 64, 74, 74, 155, 176, 257, 257, 362, 362, 529, 601]}}, "density_of_states": {"bin_width_cm-1": 40, "percent_of_modes": [0, 3, 15, 9, 6, 8, 5, 10, 12, 9, 8, 4, 2, 6, 2, 0]}, "mean_frequency_cm-1": 284, "mean_frequency_by_element_cm-1": {"Rb": 115, "Sc": 267, "O": 377}, "debye_temperature_of_the_mean_frequency_K": 545, "widest_gap_cm-1": 0, "zero_point_energy_meV_per_atom": 52.8, "vibrational_free_energy_meV_per_atom": {"50 K": 53, "100 K": 51, "200 K": 39, "298 K": 20, "600 K": -80, "1000 K": -269}, "vibrational_entropy_J_per_K_mol_atoms": {"50 K": 1.6, "100 K": 6.0, "200 K": 15.5, "298 K": 23.2, "600 K": 39.0, "1000 K": 51.4}, "isochoric_heat_capacity_J_per_K_mol_atoms": {"50 K": 3.7, "100 K": 9.6, "200 K": 17.5, "298 K": 20.9, "600 K": 23.8, "1000 K": 24.5}, "isochoric_specific_heat_at_298_K_J_per_g_K": 0.515, "mean_on_site_force_constant_N_per_m": {"Rb": 74, "Sc": 222, "O": 143}, "rms_displacement_along_one_axis_at_298_K_Å": {"Rb": 0.092, "Sc": 0.067, "O": 0.076}, "rms_displacement_along_one_axis_at_0_K_Å": {"Rb": 0.043, "Sc": 0.041, "O": 0.056}, "rms_displacement_by_axis_at_298_K_Å": {"Rb": {"c": 0.098, "perpendicular to c": 0.089}, "Sc": {"c": 0.071, "perpendicular to c": 0.065}, "O": {"c": 0.077, "perpendicular to c": 0.075}}}, "ground_state": {"method": "r²SCAN", "program": "dft", "energy_above_hull_meV_per_atom": 0, "magnetic_order": "none"}, "notes_on_the_results": {"notes": ["The zone's boundary is listed only where a wave doubles the cell. The softest mode there has 100% of its kinetic energy on Rb, and moves the atoms mostly perpendicular to c. Rb moves furthest.", "The spectrum has no gap wider than 6 cm⁻¹."]}, "run_times": {"this_property": ["r²SCAN single point, 34 runs: from 7 s (4 atoms, 256 k-points) to 41 s (16 atoms, 64 k-points) on 4 vCPUs (AMD EPYC), summing to 12 min.", "r²SCAN DFPT permittivity and Born charges with their ground state (4 atoms, 196 k-points, further k-points of its own for the field's response): 9 s on 4 vCPUs (AMD EPYC).", "phonopy, phonon spectrum and thermal properties from given force constants (4 atoms): 3 s on 4 vCPUs (AMD EPYC).", "phonopy, phonon density of states from given force constants (4 atoms): 3 s on 4 vCPUs (AMD EPYC).", "phonopy, phonon dispersion from given force constants (4 atoms): 3 s on 4 vCPUs (AMD EPYC).", "Together these used 49 vCPU-minutes."]}}